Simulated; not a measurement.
{"formula": "Li2CdSn", "space_group": "F-43m", "property": "plasma frequency and Fermi velocity", "method": {"name": "r²SCAN", "program": "The DFT code and BoltzTraP2 26.3.1", "known_error": "In our tests on 28 metals, its plasma frequencies missed the measured ones by 13% in the median and were mostly too high, most of all in the magnets Fe and FeSn, at 1.7 and 2.6 times the measured."}, "notes": ["BoltzTraP2 interpolated the bands from 1440 irreducible k-points. The sums over the Fermi surface are at 300 K, without spin–orbit coupling. The plasma frequency is Drude's, unscreened. All electrons are taken to have one mean free path λ, which isn't calculated. Correlations that make electrons heavier are left out."], "caution": "Some of these results are doubtful; see the notes after them.", "values": {"plasma_frequency_eV": 0.85, "rms_fermi_velocity_1e5_m_per_s": 3.82, "resistivity_times_mean_free_path_1e-16_ohm_m2": 290}, "structure": {"cell": {"a": 6.768}, "sites": [["Li", "4a", 0, 0, 0], ["Li", "4c", 0.25, 0.25, 0.25], ["Cd", "4b", 0.5, 0.5, 0.5], ["Sn", "4d", 0.75, 0.75, 0.75]], "relaxed_in": "r²SCAN", "starting_structure": "a calculated one from the Materials Cloud three-dimensional crystals database, as copied in the data set Massive Atomic Diversity"}, "ground_state": {"method": "r²SCAN", "program": "dft", "energy_above_hull_meV_per_atom": 0, "magnetic_order": "none"}, "notes_on_the_results": {"notes": ["In this method it has few carriers, whose number rests on a slight overlap of the bands, so these figures are only rough.", "The remaining notes are on the crystal's structure and ground state.", "Learned potentials relaxed some other structures of this formula and put them higher, and DFT didn't calculate them, so one may still be lower.", "The ground state's bands, in r²SCAN, touch or overlap only slightly, and that functional can close a real gap."]}, "run_times": {"this_property": ["r²SCAN single point with band energies, 8 runs (4 atoms, 8×8×8 k-mesh): from 5 s (bands at 104 k-points) to 17 s (bands at 320 k-points) on 4 vCPUs (AMD EPYC), summing to 87 s.", "r²SCAN single point with band energies (4 atoms, 8×8×8 k-mesh, bands at 1,440 k-points): 11 s on 16 vCPUs (Intel Xeon).", "BoltzTraP2, band interpolation and Boltzmann transport, 5 runs (4 atoms, 5 bands): from 7 s (45 irreducible k-points) to 31 s (1,440 irreducible k-points) on 4 vCPUs (Intel Xeon), summing to 65 s.", "Together these used 13 vCPU-minutes."]}}